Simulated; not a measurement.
{"material": "amorphous SiO₂/largely crystalline HfO₂ with an oxide layer of 75% Ac and 25% Mg", "family": "dipole layers between amorphous silica and largely crystalline hafnia", "design": {"dopant": "Mg", "codopant": "Ac", "share": 75}, "added_cations_1e14_per_cm2": {"Ac": 5.44, "Mg": 1.81}, "method": "Learned potentials made this structure. NEP89 quenched the two films, and PET-MAD relaxed them, and then, with every mass set to 25 u, melted the middle of the stack at 5000 K, held it at 3200 K for 4.5 ps, cooled it to 1400 K in 9 ps and then to 100 K, and relaxed it. r²SCAN at 500 eV (PAW, Γ point, dipole correction) then relaxed it for up to 12 steps, towards 0.12 eV/Å. Atoms tagged 0 stayed where the potentials put them, and those tagged 2 moved as one body. The undoped stacks' and crystalline oxides' values were calculated beforehand in the DFT code, with the same PAW files. A threshold shift is the vacuum step of a blank, which is the same stack with a layer of HfO₂, less this stack's.", "check_against_measurements": "This method missed its check: for six elements, differences between mean shifts were 0.32 V off, where 0.25 was allowed and predicting no change gives 0.44. That supports a large change's direction, and not its size. The other quantities are unchecked. No measured shift was compared for Ac.", "limits": "There is no silicon channel, gate metal or fixed charge, and the layer was put at the interface by hand. The potentials have no explicit long-range electrostatics. PET-MAD's energies favour large dipoles more than r²SCAN's do, so it probably exaggerates differences between layers. The slab's free faces can set its gap. The melt's height is fixed by an assumed volume for each oxide, which the added thickness mostly repeats.", "note": "This is one small glass. Its step scatters from glass to glass by 0.6 to 1.2 V, depending on the layer, so only the mean of many is a prediction. A state's shares are as the DFT code divides it among the atoms, and another division would give other shares.", "zero_of_the_shifts": "The blank only adds HfO₂ to HfO₂, which should shift nothing, yet its vacuum step lies 0.26 ± 0.05 V from that of the stack with no layer, for an unknown cause. So the zero of these shifts is unsure by about that much, and those from the blank were mostly more negative than the measured ones.", "threshold_shift_of_all_cells_V": {"mean": -0.437, "standard_error": 0.076, "cells": 127, "mean_from_the_stack_with_no_layer": -0.168}, "r2SCAN": {"vacuum_step_hafnia_less_silica_eV": -0.306, "slab_gap_eV": 3.077, "highest_filled_state_shares": {"Si": 0.0, "O": 0.83, "Hf": 0.01, "Mg": 0.0, "Ac": 0.16}, "lowest_empty_state_shares": {"Si": 0.2, "O": 0.68, "Hf": 0.0, "Mg": 0.04, "Ac": 0.09}, "threshold_shift_V": -1.221, "largest_force_left_eV_per_angstrom": 0.115, "dopants": {"Ac": {"effective_coordination_number": 5.44, "oxygen_bond_angstrom": 2.525, "share_of_its_oxygens_on_Si": 0.64, "share_of_its_oxygens_on_Hf": 0.36}, "Mg": {"effective_coordination_number": 3.08, "oxygen_bond_angstrom": 1.949, "share_of_its_oxygens_on_Si": 1.0, "share_of_its_oxygens_on_Hf": 0.0}}, "Si_O_Si_bridges": 40, "oxygens_on_one_Si": 16, "O_O_bonds": 0}, "structure_from_the_learned_potentials": {"cell_angstrom": [10.5, 10.5, 30.0], "elements": "Si Si O O Si O Si O Si Si O O O O O O Si O O Si O O Si O O O O O Si O O O O Si O O Si Si O O Si O Si Si O O Si Si O O O O O O Si O O O O O O O Si O O Si O Si Si O O Si O O O Hf Hf O Hf Hf O Hf Hf O O O O O O Hf O O O O O O O O O Hf Hf O O O Hf Hf O O O Hf O O O O Hf O Hf O O Hf Hf O Hf Hf Hf Hf O O O O O Hf O Hf O O O O O Hf O O O Hf Mg O O Mg Ac O O O O Ac O Ac Ac O O Ac O Ac O", "tags": "1010111100011110001000011011000000011001111000111010100111000110000100011122122211121221221112212221211211121222212111221211212111222211212111221111111111111111111", "positions_angstrom": [[4.092, 8.969, 13.336], [3.743, 7.962, 6.433], [7.57, 5.294, 17.135], [6.683, 7.696, 8.328], [6.945, 4.277, 16.048], [1.31, 7.947, 9.732], [5.419, 0.353, 9.773], [2.751, 5.688, 9.6], [7.82, 4.75, 7.486], [2.595, 2.684, 7.762], [5.491, 1.182, 6.599], [1.959, 1.898, 17.388], [9.775, 6.538, 10.523], [3.397, 0.019, 13.379], [4.413, 1.271, 10.751], [7.615, 5.301, 9.004], [2.109, 6.927, 8.742], [10.08, 1.79, 8.599], [6.105, 6.726, 10.742], [6.416, 6.373, 9.212], [4.412, 10.348, 8.561], [3.906, 3.559, 8.081], [4.159, 0.345, 7.025], [8.58, 0.59, 12.487], [5.468, 4.773, 15.604], [9.396, 4.462, 7.322], [4.008, 2.692, 12.784], [6.193, 9.756, 10.531], [6.806, 7.455, 6.716], [1.114, 6.364, 7.61], [6.284, 1.548, 9.096], [2.072, 2.208, 9.198], [2.573, 7.153, 5.581], [4.028, 4.717, 9.202], [5.128, 5.672, 8.549], [3.534, 7.83, 14.363], [10.133, 7.969, 9.828], [6.64, 1.864, 7.53], [7.368, 5.939, 6.46], [9.12, 4.487, 12.267], [8.383, 7.556, 14.041], [7.299, 6.387, 13.444], [9.493, 9.807, 12.3], [9.496, 8.738, 6.788], [3.752, 9.564, 6.133], [1.523, 3.654, 7.089], [3.736, 1.581, 13.994], [0.501, 2.449, 9.774], [4.359, 4.04, 10.66], [0.493, 5.216, 5.393], [8.091, 8.441, 15.28], [6.892, 3.44, 7.253], [0.053, 3.999, 10.085], [9.544, 8.254, 8.349], [1.056, 6.641, 6.018], [9.89, 9.308, 10.712], [0.452, 9.862, 12.983], [0.406, 1.625, 11.12], [3.296, 7.754, 7.997], [2.926, 1.389, 6.872], [8.011, 1.134, 7.133], [8.534, 8.492, 12.673], [10.347, 5.151, 11.247], [10.473, 7.84, 5.836], [5.292, 7.533, 6.1], [9.605, 1.288, 7.105], [10.063, 10.273, 6.723], [4.964, 2.672, 11.459], [0.107, 3.94, 6.385], [7.954, 8.522, 6.246], [10.096, 2.412, 5.996], [8.466, 5.224, 13.642], [5.86, 2.312, 20.895], [0.156, 2.182, 20.825], [1.913, 4.009, 22.79], [8.632, 0.508, 24.172], [6.786, 2.321, 18.782], [4.631, 7.514, 22.597], [3.386, 0.51, 24.182], [6.046, 2.26, 23.071], [8.445, 9.14, 20.714], [1.574, 9.195, 18.873], [1.723, 2.144, 19.299], [9.883, 4.012, 22.586], [8.549, 5.785, 20.619], [9.882, 0.511, 22.59], [4.682, 2.264, 24.548], [5.521, 9.307, 20.658], [4.631, 0.514, 22.594], [0.799, 5.76, 23.072], [0.568, 4.067, 18.976], [8.26, 7.508, 18.834], [7.835, 0.62, 19.263], [9.88, 7.512, 22.587], [1.912, 7.512, 22.792], [3.467, 8.378, 11.913], [9.93, 2.263, 24.546], [7.49, 9.261, 24.596], [7.489, 5.756, 24.601], [7.002, 9.056, 19.076], [6.046, 9.26, 23.074], [0.207, 0.315, 18.804], [4.983, 1.418, 18.63], [2.239, 2.261, 24.607], [9.678, 7.474, 20.42], [9.582, 0.285, 20.451], [3.282, 5.725, 20.562], [2.24, 9.261, 24.606], [0.5, 9.229, 20.886], [3.384, 7.51, 24.183], [7.161, 0.51, 22.78], [4.632, 4.018, 22.596], [1.911, 0.51, 22.793], [3.175, 7.971, 19.237], [0.799, 2.26, 23.075], [7.954, 4.094, 14.673], [7.18, 5.656, 19.079], [5.831, 5.706, 20.944], [9.931, 9.257, 24.546], [8.635, 7.507, 24.173], [9.791, 4.144, 20.503], [7.488, 2.258, 24.595], [4.434, 0.743, 20.443], [4.554, 7.325, 20.508], [0.798, 9.26, 23.075], [1.887, 5.672, 19.051], [7.162, 4.01, 22.781], [2.839, 5.832, 17.311], [9.216, 0.814, 15.732], [6.845, 2.766, 16.762], [7.158, 7.508, 22.788], [3.384, 4.01, 24.183], [9.93, 5.758, 24.543], [8.634, 4.008, 24.171], [0.562, 5.78, 20.956], [2.684, 0.206, 19.666], [4.681, 5.761, 24.558], [2.134, 9.192, 16.983], [2.238, 5.761, 24.603], [4.421, 3.974, 20.474], [0.573, 7.358, 18.906], [3.012, 3.779, 18.972], [4.683, 9.263, 24.552], [6.044, 5.758, 23.079], [6.57, 8.35, 11.741], [8.172, 3.625, 19.446], [6.5, 2.78, 11.733], [8.326, 2.392, 11.991], [3.388, 5.991, 12.507], [9.559, 6.359, 14.133], [5.746, 7.236, 18.872], [1.199, 5.453, 12.044], [5.647, 4.16, 18.835], [3.882, 3.272, 16.738], [6.214, 9.488, 17.34], [4.154, 7.706, 16.787], [7.112, 0.166, 15.385], [3.202, 2.311, 20.884], [5.679, 9.05, 13.397], [0.877, 0.451, 15.71], [2.407, 2.122, 14.686], [2.011, 10.32, 11.171], [4.952, 1.48, 15.004]]}, "structure_after_r2SCAN": {"cell_angstrom": [10.5, 10.5, 30.0], "elements": "Si Si O O Si O Si O Si Si O O O O O O Si O O Si O O Si O O O O O Si O O O O Si O O Si Si O O Si O Si Si O O Si Si O O O O O O Si O O O O O O O Si O O Si O Si Si O O Si O O O Hf Hf O Hf Hf O Hf Hf O O O O O O Hf O O O O O O O O O Hf Hf O O O Hf Hf O O O Hf O O O O Hf O Hf O O Hf Hf O Hf Hf Hf Hf O O O O O Hf O Hf O O O O O Hf O O O Hf Mg O O Mg Ac O O O O Ac O Ac Ac O O Ac O Ac O", "tags": "1010111100011110001000011011000000011001111000111010100111000110000100011122122211121221221112212221211211121222212111221211212111222211212111221111111111111111111", "positions_angstrom": [[4.093, 8.943, 13.175], [3.743, 7.962, 6.433], [7.448, 5.132, 16.933], [6.683, 7.696, 8.328], [6.829, 4.118, 15.836], [1.295, 7.95, 9.704], [5.448, 0.328, 9.761], [2.75, 5.681, 9.578], [7.82, 4.75, 7.486], [2.595, 2.684, 7.762], [5.491, 1.182, 6.599], [1.866, 1.721, 17.253], [9.758, 6.526, 10.495], [3.331, -0.043, 13.258], [4.446, 1.218, 10.747], [7.615, 5.301, 9.004], [2.109, 6.927, 8.742], [10.08, 1.79, 8.599], [6.099, 6.716, 10.736], [6.416, 6.373, 9.212], [4.412, 10.348, 8.561], [3.906, 3.559, 8.081], [4.159, 0.345, 7.025], [8.494, 0.504, 12.435], [5.377, 4.604, 15.328], [9.396, 4.462, 7.322], [3.94, 2.644, 12.723], [6.28, 9.717, 10.428], [6.806, 7.455, 6.716], [1.114, 6.364, 7.61], [6.284, 1.548, 9.096], [2.072, 2.208, 9.198], [2.573, 7.153, 5.581], [4.028, 4.717, 9.202], [5.128, 5.672, 8.549], [3.582, 7.766, 14.183], [10.122, 7.953, 9.825], [6.64, 1.864, 7.53], [7.368, 5.939, 6.46], [9.109, 4.455, 12.183], [8.391, 7.484, 13.997], [7.28, 6.343, 13.397], [9.45, 9.756, 12.269], [9.496, 8.738, 6.788], [3.752, 9.564, 6.133], [1.523, 3.654, 7.089], [3.616, 1.51, 13.9], [0.492, 2.471, 9.773], [4.38, 4.01, 10.633], [0.493, 5.216, 5.393], [8.154, 8.401, 15.22], [6.892, 3.44, 7.253], [0.083, 4.032, 10.012], [9.544, 8.254, 8.349], [1.056, 6.641, 6.018], [9.874, 9.302, 10.68], [0.405, 9.822, 12.952], [0.351, 1.661, 11.121], [3.296, 7.754, 7.997], [2.926, 1.389, 6.872], [8.011, 1.134, 7.133], [8.539, 8.403, 12.608], [10.346, 5.139, 11.211], [10.473, 7.84, 5.836], [5.292, 7.533, 6.1], [9.605, 1.288, 7.105], [10.063, 10.273, 6.723], [4.958, 2.636, 11.454], [0.107, 3.94, 6.385], [7.954, 8.522, 6.246], [10.096, 2.412, 5.996], [8.433, 5.161, 13.561], [5.735, 2.122, 20.688], [0.013, 1.992, 20.625], [1.758, 3.81, 22.576], [8.478, 0.309, 23.958], [6.651, 2.143, 18.57], [4.476, 7.315, 22.382], [3.231, 0.311, 23.967], [5.892, 2.061, 22.857], [8.313, 8.954, 20.504], [1.429, 9.02, 18.676], [1.602, 1.966, 19.13], [9.729, 3.814, 22.371], [8.418, 5.599, 20.403], [9.728, 0.312, 22.375], [4.527, 2.065, 24.334], [5.385, 9.122, 20.456], [4.477, 0.315, 22.379], [0.645, 5.561, 22.857], [0.41, 3.898, 18.755], [8.127, 7.322, 18.622], [7.695, 0.441, 19.062], [9.726, 7.313, 22.372], [1.757, 7.313, 22.577], [3.498, 8.371, 11.747], [9.775, 2.064, 24.331], [7.335, 9.062, 24.381], [7.334, 5.557, 24.386], [6.873, 8.871, 18.873], [5.892, 9.061, 22.859], [0.045, 0.111, 18.582], [4.832, 1.264, 18.433], [2.084, 2.062, 24.393], [9.541, 7.29, 20.195], [9.439, 0.101, 20.227], [3.154, 5.549, 20.355], [2.086, 9.062, 24.392], [0.356, 9.041, 20.685], [3.23, 7.312, 23.969], [7.007, 0.311, 22.566], [4.477, 3.819, 22.382], [1.757, 0.312, 22.579], [3.027, 7.8, 19.07], [0.644, 2.061, 22.861], [7.895, 3.971, 14.502], [7.049, 5.474, 18.872], [5.697, 5.508, 20.742], [9.776, 9.058, 24.332], [8.481, 7.308, 23.958], [9.65, 3.955, 20.278], [7.334, 2.059, 24.38], [4.297, 0.552, 20.227], [4.419, 7.135, 20.302], [0.643, 9.061, 22.86], [1.752, 5.498, 18.837], [7.007, 3.812, 22.567], [2.722, 5.653, 17.127], [9.065, 0.94, 15.509], [6.716, 2.624, 16.572], [7.004, 7.309, 22.574], [3.23, 3.811, 23.968], [9.776, 5.559, 24.328], [8.48, 3.809, 23.956], [0.422, 5.586, 20.75], [2.54, 0.017, 19.503], [4.527, 5.562, 24.343], [2.012, 9.055, 16.817], [2.084, 5.562, 24.388], [4.284, 3.794, 20.273], [0.432, 7.182, 18.696], [2.844, 3.616, 18.831], [4.529, 9.064, 24.338], [5.89, 5.559, 22.865], [6.598, 8.346, 11.691], [8.024, 3.446, 19.238], [6.488, 2.761, 11.76], [8.321, 2.356, 12.08], [3.435, 5.949, 12.456], [9.532, 6.263, 14.095], [5.618, 7.05, 18.682], [1.189, 5.45, 12.003], [5.502, 3.982, 18.632], [3.756, 3.168, 16.595], [6.036, 9.321, 17.178], [4.042, 7.652, 16.663], [7.01, 0.102, 15.193], [3.083, 2.114, 20.7], [5.673, 9.107, 13.263], [0.7, 0.36, 15.564], [2.271, 2.051, 14.543], [1.976, 10.315, 11.128], [4.81, 1.375, 14.924]]}, "run_times": ["melt and quench of 2 cells with the learned potential PET-MAD, 64 runs (163 atoms): 2,132 to 4,833 s each on 4 vCPUs (AMD EPYC, Intel Xeon).", "r²SCAN relaxation, 127 runs (163 atoms): 269 to 2,180 s each on 16 vCPUs (AMD EPYC, Intel Xeon).", "HSE06 single point, 4 runs (163 atoms): 701 to 1,604 s each on 16 vCPUs (AMD EPYC, Intel Xeon)."]}